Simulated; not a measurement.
{"formula": "CaZr(AsO4)2", "space_group": "C2/m", "property": "refractive index and optical absorption", "method": {"name": "r²SCAN by independent particles, moved to HSE06's gap, without excitons, local fields, phonons or spin–orbit coupling", "program": "dft", "known_error": "In our tests on 54 crystals with direct gaps over 1.2 eV, it missed the refractive index measured below the gap by 3% on average, while Abbe numbers were about a quarter too high, and absorption near the edge was often only half the measured."}, "notes": ["Coordinates of k are in the reciprocal axes of the conventional cell.", "The remaining notes are on the crystal's structure and ground state.", "The gap in r²SCAN is typically 20 to 30% too narrow, by our tests."], "values": {"refractive_index_at_long_wavelengths": 1.76, "electronic_permittivity": 3.1, "refractive_index_at_589_nm": 1.78, "refractive_index_at_589_nm_by_polarisation": {"along b": 1.76, "at 13° from a": 1.79, "at 13° from c": 1.8}, "birefringence_at_long_wavelengths": 0.046, "birefringence_at_589_nm": 0.047, "abbe_number": 47, "onset_of_direct_absorption_at_1_per_μm_eV": 6.05, "onset_above_band_gap_eV": 1.1, "onset_of_direct_absorption_at_10_per_μm_eV": 6.47, "direct_absorption_at_589_nm_per_μm": 0, "efficiency_of_an_ideal_solar_cell_0.5_μm_thick_by_direct_absorption_percent": 0.0}, "structure": {"cell": {"a": 8.396, "b": 5.614, "c": 7.21, "beta": 89.86}, "sites": [["Ca", "2a", 0, 0, 0], ["Zr", "2c", 0, 0, 0.5], ["As", "4i", 0.3593, 0, 0.2604], ["O", "4i", 0.2388, 0, 0.4473], ["O", "4i", 0.2716, 0, 0.0571], ["O", "8j", 0.0247, 0.2507, 0.7185]], "relaxed_in": "r²SCAN", "starting_structure": "a calculated one from the Alexandria database"}, "ground_state": {"method": "r²SCAN", "program": "dft", "energy_above_hull_meV_per_atom": 36, "magnetic_order": "none"}, "notes_on_the_results": {"notes": ["Every transition is moved up by 1.23 eV, which makes the least direct gap 5.01 eV, as in HSE06. The band gap in HSE06 is 4.95 eV, and without phonons nothing is absorbed between the two.", "The transition across r²SCAN's least direct gap, at the zone-boundary point k = (1, 0, 0), is forbidden or nearly so: its Kane energy 2|p|²/m is under 0.01 eV. The first transition at that point whose mean Kane energy is 1 eV or more lies 2.03 eV higher.", "Direct absorption that is under 1 per μm, but can still matter in a thick piece, begins at the least direct gap of 5.01 eV.", "Some polarisation reaches 1 per μm at 5.98 eV, and at 6.17 eV all of them do, a spread of 0.19 eV. The first polarisation lies at 43° from c and the last at 28° from a, 75° apart.", "Up to 12 eV, the mean ε₂, smoothed by 0.1 eV, has peaks of 3.1 at 7.4 eV, 3.2 at 8.3 eV, 3.3 at 9.0 eV and 3.4 at 10.3 eV.", "The onsets share the error of HSE06's gap. In our tests on crystals other than halides to which it gave 4 to 6 eV, HSE06 missed 14 measured band gaps by 0.4 eV on average, nearly always too narrow, and 28 edges of absorption by as much, either way."]}, "run_times": {"this_property": ["HSE06 single point with band energies (12 atoms, 36 k-points, bands at 2 k-points): 12 s on 16 vCPUs (AMD EPYC).", "r²SCAN single point with independent-particle optics (12 atoms, 96 k-points, 48-point k-mesh for the optics, 97 bands, k·p interpolation between the k-points): 52 s on 4 vCPUs (AMD EPYC).", "r²SCAN single point with independent-particle optics (12 atoms, 96 k-points, 1 k-point for the optics, 32 empty bands): 16 s on 4 vCPUs (AMD EPYC).", "Together these used 7.7 vCPU-minutes."]}}